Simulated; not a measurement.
{"material": "amorphous As₄₉Te₃₀Se₂₁", "family": "selector and phase-change alloys", "design": {"base": "As", "second": "Te", "second_percent": 30, "third": "Se", "third_percent": 21, "fourth": null, "fourth_percent": 0}, "nominal_atomic_percent": {"As": 49.0, "Se": 21.0, "Te": 30.0}, "method": "One cell of this glass, which learned potentials quenched from the melt and DFT then relaxed. One cell's values scatter about the glass's. The melts were cooled under a load, which was chosen to bring six trial glasses near their measured densities. So fast a quench leaves more disorder than a real glass has, and the composition may really crystallise or unmix. VASP then calculated the cells in r²SCAN+rVV10 at one k-point, without spin. A cell counts as relaxed if no force is over 0.15 eV/Å. A learned potential proposes how the ions follow a strain or a field, and directions in which it slides are pinned. That can leave one cell's modulus a fifth too high. The moduli are Voigt's averages, an upper bound. Neighbours are counted within 0.4 Å of the sum of their covalent radii but not across four-membered rings, and their means are over the atoms. The mean bond length averages each kind of bond's median. The formation energy is from the elements' crystals and molecules, whose runs had their own cutoff and k-meshes, with no correction. The electrons' responses are plain r²SCAN's. The spectrum is of independent electrons on a finer mesh, with the empty bands raised by HSE06's shift. Tauc's line is fitted where α is 100,000 to 400,000 per cm. The index is at 1550 nm, from that spectrum alone. The index leaves out the defects' absorption, below the Tauc gap or under 0.25 eV in r²SCAN. A nearly gapless cell's index can be a fifth from the others'.", "check_against_measurements": {"summary": "Against measurements on chalcogenide films and glasses, this method's mean error, and its root-mean-square error in a change, were: density 3% low and 4% (32 cases, and 1 with no value); Young's modulus 14% low and 20% (32 cases); index 7% high and 11% (18 cases); dielectric constant κ 4% high and 24% (8 cases, and 2 with no value); Tauc gap 22% low and 29% (27 cases). Over amorphous materials of all sorts, they were 1% high and 2% for 50 bond lengths, and 1% high and 13% for 53 coordination numbers. Between like materials the Tauc gap did no better than predicting no change. There were too few cases to judge dielectric constant κ. No formation energy or thermal conductivity was compared.", "properties": {"density": {"bar": "met", "least_change_taken_as_resolved": "10%"}, "Young's modulus": {"bar": "missed, with an error in a change of 20%, against a bar of 13% and 44% for predicting no change", "least_change_taken_as_resolved": "22%"}, "refractive index": {"bar": "missed, with an error in a change of 11%, against a bar of 3.5% and 22% for predicting no change", "least_change_taken_as_resolved": "13%"}, "mean bond length": {"bar": "missed, with an error in a change of 2.7% among films, against a bar of 2% and 22% for predicting no change", "least_change_taken_as_resolved": "4%"}, "mean coordination number": {"bar": "missed, with an error in a change of 13% (15% among films), against a bar of 10% and 69% for predicting no change", "least_change_taken_as_resolved": "17%"}}, "failed": {"Tauc gap, between like materials": "an error in a change of 29%, against a bar of 9% and 24% for predicting no change"}}, "atoms_in_the_cell": {"As": 48, "Se": 21, "Te": 30}, "density_g_per_cm3": 4.862, "youngs_modulus_gpa": 13.833, "mean_coordination": 2.525, "mean_bond_length_angstrom": 2.558, "formation_energy_ev_per_atom": 0.07, "static_dielectric_constant": 15.522, "refractive_index": 3.496, "tauc_gap_ev": 0.965, "bulk_modulus_gpa": 12.458, "shear_modulus_gpa": 5.26, "electronic_dielectric_constant": 11.396, "hse06_gap_between_levels_at_gamma_ev": 1.25, "failures": [], "structure_from_the_learned_potential": {"cubic_cell_side_angstrom": 14.496, "positions_angstrom": {"As": [[9.523, 7.343, 2.242], [8.048, 10.556, 3.133], [10.472, 1.994, 0.801], [7.834, 4.893, 10.196], [13.845, 10.223, 10.422], [2.195, 8.88, 8.725], [3.042, 1.497, 11.197], [8.298, 4.933, 4.414], [10.302, 6.564, 13.16], [13.547, 13.877, 10.543], [2.921, 1.984, 7.416], [0.813, 2.561, 11.221], [5.64, 6.772, 6.275], [8.105, 9.068, 11.04], [2.272, 11.086, 14.337], [5.013, 13.461, 0.486], [14.423, 5.047, 6.275], [2.556, 7.731, 10.923], [13.488, 8.766, 5.257], [8.722, 13.649, 4.088], [9.803, 2.296, 9.128], [10.14, 12.0, 5.395], [11.296, 7.687, 11.184], [12.368, 13.22, 0.587], [7.939, 11.057, 6.189], [10.477, 13.195, 13.424], [12.45, 3.712, 5.443], [1.564, 11.039, 9.739], [1.899, 8.413, 2.851], [7.489, 8.635, 1.717], [3.515, 9.846, 1.502], [4.164, 4.388, 1.427], [8.806, 7.376, 4.635], [4.143, 4.671, 9.128], [14.092, 2.361, 4.058], [2.85, 0.109, 0.126], [11.995, 5.621, 3.876], [12.364, 2.238, 13.679], [2.38, 13.895, 12.308], [12.688, 12.569, 8.56], [0.908, 3.398, 0.612], [0.026, 9.982, 14.233], [10.375, 9.933, 11.724], [2.536, 0.234, 9.142], [4.499, 12.671, 11.728], [9.468, 7.637, 9.52], [8.036, 10.066, 14.277], [14.219, 6.596, 4.332]], "Se": [[5.988, 6.248, 9.445], [10.889, 6.875, 5.674], [1.104, 3.73, 9.182], [5.912, 4.882, 4.806], [14.377, 8.36, 1.436], [6.837, 13.088, 5.541], [6.077, 14.071, 12.911], [5.209, 6.477, 1.9], [13.843, 0.417, 14.265], [8.632, 5.106, 1.996], [10.412, 9.707, 14.131], [13.495, 12.006, 12.082], [9.035, 0.525, 14.059], [1.966, 5.247, 1.691], [10.437, 10.472, 3.562], [1.658, 12.864, 1.342], [3.885, 9.403, 11.876], [1.126, 9.882, 4.619], [1.422, 3.719, 4.883], [7.989, 12.038, 1.259], [5.162, 2.813, 7.927]], "Te": [[8.617, 0.45, 7.666], [0.19, 0.336, 5.787], [12.066, 14.493, 6.812], [10.67, 9.657, 8.261], [8.391, 11.474, 8.762], [3.221, 6.049, 7.036], [6.099, 0.784, 2.152], [7.173, 3.372, 13.546], [7.761, 7.122, 12.819], [10.335, 4.129, 12.078], [4.89, 8.57, 4.438], [4.794, 9.529, 8.779], [12.577, 4.658, 10.478], [12.454, 2.325, 8.701], [4.888, 13.596, 9.271], [8.968, 4.396, 7.869], [4.354, 4.177, 13.27], [11.221, 0.277, 11.44], [9.067, 1.552, 5.157], [3.466, 0.038, 5.573], [6.685, 2.602, 10.941], [0.179, 8.283, 12.111], [1.362, 4.634, 12.807], [0.519, 11.929, 7.487], [4.524, 10.64, 6.304], [4.272, 7.925, 14.328], [13.454, 8.094, 7.856], [11.406, 0.232, 2.496], [12.988, 4.264, 1.003], [3.912, 1.783, 3.44]]}}, "structure_relaxed_by_dft": {"cubic_cell_side_angstrom": 14.584, "positions_angstrom": {"As": [[9.69, 7.67, 2.22], [8.147, 10.773, 3.127], [10.612, 1.892, 1.043], [7.626, 5.008, 10.267], [13.905, 10.124, 10.423], [2.245, 8.813, 8.605], [3.091, 1.422, 11.142], [8.67, 5.037, 4.125], [10.13, 6.677, 13.256], [13.657, 13.792, 10.542], [3.173, 1.804, 7.348], [0.808, 2.382, 11.402], [5.848, 6.704, 5.972], [7.972, 9.298, 11.299], [2.29, 11.129, 14.336], [5.078, 13.574, 0.453], [0.014, 5.468, 6.597], [2.535, 7.712, 10.876], [13.732, 8.825, 5.224], [8.898, 13.951, 4.148], [9.844, 2.381, 9.448], [10.275, 12.21, 5.406], [10.95, 7.452, 11.061], [12.677, 13.32, 0.487], [7.997, 11.295, 6.125], [10.725, 13.279, 13.474], [12.443, 4.22, 6.266], [1.506, 10.971, 9.625], [1.963, 8.442, 2.82], [7.612, 8.866, 1.617], [3.52, 9.913, 1.473], [4.232, 4.402, 1.416], [8.79, 7.481, 4.551], [4.123, 4.499, 8.656], [13.304, 2.39, 4.755], [2.901, 0.112, 0.022], [11.928, 5.719, 4.3], [12.485, 2.431, 14.086], [2.497, 13.87, 12.306], [12.549, 12.474, 8.729], [0.895, 3.191, 1.876], [0.044, 9.995, 14.234], [10.407, 9.856, 11.661], [2.69, 0.073, 9.098], [4.717, 12.772, 11.82], [8.949, 7.707, 9.602], [8.254, 10.337, 14.322], [14.279, 6.527, 4.364]], "Se": [[5.766, 6.147, 9.251], [10.825, 7.314, 5.806], [0.916, 3.989, 9.593], [6.287, 4.795, 4.587], [14.468, 8.51, 1.434], [6.924, 13.339, 5.488], [6.156, 14.321, 13.011], [5.357, 6.502, 1.711], [14.046, 0.596, 14.416], [8.974, 5.402, 1.746], [10.598, 9.801, 14.089], [13.575, 11.898, 12.097], [9.291, 0.521, 14.17], [2.074, 5.297, 1.882], [10.53, 10.653, 3.572], [1.686, 12.946, 1.214], [3.733, 9.481, 11.826], [1.266, 9.904, 4.618], [0.913, 3.284, 4.349], [8.237, 12.258, 1.25], [5.431, 2.638, 7.767]], "Te": [[8.749, 0.62, 7.845], [14.533, 0.423, 6.103], [11.966, 14.536, 7.138], [10.189, 9.642, 8.266], [8.359, 11.657, 8.74], [3.397, 5.876, 6.5], [6.14, 0.774, 2.155], [7.381, 3.408, 13.473], [7.601, 7.378, 13.052], [9.976, 4.088, 12.699], [4.978, 8.51, 4.212], [4.797, 9.586, 8.672], [13.186, 4.949, 10.177], [12.478, 2.306, 8.88], [5.125, 13.703, 9.388], [9.227, 4.592, 8.173], [4.158, 4.209, 13.321], [11.503, 0.34, 11.545], [9.34, 1.717, 5.339], [3.459, 14.536, 5.529], [6.577, 2.664, 10.857], [0.123, 8.208, 12.139], [1.345, 4.061, 13.349], [0.171, 11.789, 7.446], [4.72, 10.596, 6.141], [4.255, 8.003, 14.352], [13.676, 7.703, 7.697], [11.692, 0.031, 2.517], [13.14, 4.262, 1.42], [3.916, 1.753, 3.416]]}}, "run_times": ["melt and quench on a learned NEP in LAMMPS, and an anneal on PET-MAD-S 1.6, 6 runs (99 to 101 atoms): 1,044 to 1,254 s each on 4 vCPUs (AMD EPYC).", "r²SCAN+rVV10 relaxation in VASP, 6 runs (99 to 101 atoms): 535 to 1,457 s each on 16 vCPUs (AMD EPYC, Intel Xeon).", "r²SCAN response to a field in VASP, 4 runs (99 to 101 atoms): 1,092 to 4,488 s each on 16 vCPUs (Intel Xeon).", "r²SCAN+rVV10 force constants in VASP, 3 runs (99 to 101 atoms): 426 to 686 s each on 16 vCPUs (AMD EPYC, Intel Xeon).", "r²SCAN+rVV10 elastic constants in VASP, 6 runs (99 to 101 atoms): 634 to 1,040 s each on 16 vCPUs (AMD EPYC, Intel Xeon).", "HSE06 levels in VASP, 4 runs (99 to 101 atoms): 149 to 290 s each on 16 vCPUs (AMD EPYC, Intel Xeon).", "r²SCAN optical spectrum in VASP, 4 runs (99 to 101 atoms): 434 to 657 s each on 16 vCPUs (AMD EPYC, Intel Xeon)."]}